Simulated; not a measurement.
{"formula": "Zn3P2", "space_group": "P4_2/nmc", "property": "relaxed structure and ground state", "method": {"name": "r²SCANh", "program": "dft", "in_general": "The crystal is relaxed with density functional theory in a plane-wave PAW code, using r²SCANh, a hybrid of r²SCAN with a tenth of exact exchange, with spin. DFT starts from a learned potential's guess (PET-MAD or PET-OMat) where that lies near the starting structure, and from the starting structure too where the guess goes far. A few collinear magnetic orders are tried wherever a moment survives, and the relaxation keeps the starting symmetry unless such an order lowers it. All this is at 0 K, for perfectly ordered crystals, without zero-point energy, spin–orbit coupling, a Hubbard U or long-range dispersion forces. Here r²SCAN relaxes each crystal first and searches its magnetic orders. r²SCANh then relaxes it again on a coarser k-mesh, and its energy is corrected to the usual mesh by the change that r²SCAN shows between the two. That leaves an error of about 2 meV per atom in an insulator, and up to 20 in a metal. Where both functionals give a crystal no moments and a gap of over 0.15 eV, and r²SCAN shows that the coarser mesh displaces its structure, that is corrected in the same way."}, "structure": {"origin_choice": 2, "cell": {"a": 8.039, "c": 11.328}, "sites": [["Zn", "8g", 0.25, 0.0335, 0.1351], ["Zn", "8g", 0.25, 0.5029, 0.3973], ["Zn", "8g", 0.25, 0.5336, 0.8567], ["P", "4c", 0.75, 0.25, 0.003], ["P", "4d", 0.25, 0.25, 0.4955], ["P", "8f", 0.0039, 0.9961, 0.25]], "relaxed_in": "r²SCANh", "starting_structure": "a measured one from the Crystallography Open Database", "before_relaxation": {"space_group": "P4_2/nmc", "origin_choice": 2, "cell": {"a": 8.078, "c": 11.397}, "sites": [["Zn", "8g", 0.25, 0.0325, 0.1334], ["Zn", "8g", 0.25, 0.5033, 0.3962], ["Zn", "8g", 0.25, 0.5324, 0.8568], ["P", "4c", 0.75, 0.25, 0.0029], ["P", "4d", 0.25, 0.25, 0.4943], ["P", "8f", 0.0043, 0.9957, 0.25]]}}, "values": {"volume_Å3_per_atom": 18.3, "density_g_per_cm3": 4.68, "formation_energy_eV_per_atom": -0.302, "band_gap_eV": 1.21, "least_direct_gap_eV": 1.21, "magnetic_order": "none"}, "measured": ["Measured at an unlisted temperature: a = 8.078 Å and c = 11.397 Å (Zhurnal Strukturnoi Khimii 45, 889, 2004; COD 1539991). The relaxed volume is 1.6% smaller. In the measured cell, the relaxed fractional coordinates put every atom within 0.03 Å of its measured place."], "notes_on_the_results": {"notes": ["Relaxed Zn₃P₂: space group P4_2/nmc, 40 atoms in the primitive cell, 18.30 Å³ per atom, 4.68 g/cm³", "Neighbours: Zn1 has 4 P (1 at 2.35, 2 at 2.39 and 1 at 2.76 Å) and 3 Zn (1 at 2.98 and 2 at 3.04 Å) [ZnP₄ tetrahedron, uneven bonds, angles 102 to 117°]. Zn2 has 4 P (2 at 2.32 and 2 at 2.59 Å) and 5 Zn (1 at 2.98, 2 at 3.04 and 2 at 3.09 Å) [ZnP₄ tetrahedron, uneven bonds, angles 100 to 120°]. Zn3 has 4 P (1 at 2.36, 2 at 2.39 and 1 at 2.77 Å) [ZnP₄ tetrahedron, uneven bonds, angles 101 to 117°]. P1 has 6 Zn (2 at 2.32, 2 at 2.36 and 2 at 2.76 Å). P2 has 6 Zn (2 at 2.32, 2 at 2.35 and 2 at 2.77 Å). P3 has 6 Zn (4 at 2.39 and 2 at 2.59 Å).", "Formation energy: −0.302 eV per atom, from hcp Zn (space group P6_3/mmc) and black P (space group Cmce; measured enthalpies start from red P or else from white P, which lies higher).", "Magnetism: no moments.", "r²SCAN had relaxed the crystal to 18.27 Å³ per atom.", "Band gap (r²SCANh): 1.21 eV, direct, at Γ. On this structure r²SCAN's gap is 0.68 eV, and direct."]}, "run_times": {"this_calculation": ["The learned potential PET-MAD, first guess at the structure, which DFT may not use (40 atoms): 10 s on 4 vCPUs (AMD EPYC).", "r²SCAN single point, 2 runs (40 atoms, 18 k-points): 51 s and 97 s (spin-polarised) on 4 vCPUs (Intel Xeon).", "r²SCAN single point (40 atoms, 64 k-points): 4 s on one H100 GPU.", "r²SCAN single point (40 atoms, 64 k-points): 16 s on 16 vCPUs (AMD EPYC).", "r²SCAN relaxation (40 atoms, 36 k-points, 5 steps): 44 s on 16 vCPUs (AMD EPYC).", "r²SCANh relaxation (40 atoms, 18 k-points, 3 steps): 3.4 min on 32 vCPUs (AMD EPYC).", "r²SCAN single point with band energies, 2 runs (40 atoms, 36 k-points): 12 s (bands at 4 k-points) and 53 s (bands at 42 k-points) on 16 vCPUs (AMD EPYC).", "r²SCANh single point (40 atoms, 3×3×3 k-mesh): 79 s on 32 vCPUs (AMD EPYC).", "r²SCANh single point with band energies (40 atoms, 3×3×3 k-mesh, bands at 1 k-point): 1.9 min on 32 vCPUs (AMD EPYC).", "Together these used 4.2 vCPU-hours and 4 s of an H100."]}}